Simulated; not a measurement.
{"formula": "Sc4TiN5", "space_group": "I4/mmm", "property": "optical response and colour of a metal", "method": {"name": "r²SCAN", "program": "dft", "known_error": "In our tests on 21 metals, its reflectance near 633 nm missed the measured one by 4 percentage points in the median, but by 19 to 28 in copper, TiN and AuAl₂, and in an earlier test by 38 in VN."}, "notes": ["The spectrum is that of independent particles, without local fields or spin–orbit coupling. The free electrons' damping isn't calculated, but taken as 0.1 eV. The transitions between bands are smeared by 0.1 eV, and their lifetimes, which would smooth peaks and dips, are left out.", "A reflectance is a flat surface's at normal incidence, and the colour is that of its mirror reflection in daylight. They and ε are means over polarisations. The film is free-standing and has that mean ε, and the sunlight is AM1.5G. The sphere is far smaller than the wavelength, and a value for a range is a mean over photon energy.", "The lowest plasmon is taken as the first energy at which ε₁ rises through zero with an ε₂ under 2, or under 5 if that zero is sharp. The strongest peak of energy loss can lie far higher."], "values": {"unscreened_plasma_energy_of_free_electrons_eV": 3.55, "least_unscreened_plasma_energy_over_polarisations_eV": 2.38, "polarisation_of_plasmon_and_onset": "across c", "lowest_plasmon_eV": 1.3, "interband_onset_eV": null, "width_of_clear_window_above_plasmon_eV": 0.33, "reflectance_percent": {"450 nm": 30, "550 nm": 28, "633 nm": 20, "650 nm": 19}, "permittivity_at_633_nm": {"ε1": 6.4, "ε2": 1.8}, "interband_ε2": {"0.5 eV": 25, "0.75 eV": 8.5, "1 eV": 3.1, "1.25 eV": 1.7, "1.5 eV": 1.3, "2 eV": 1.5, "3 eV": 6.8, "5 eV": 7.3}, "colour_CIELAB": {"L*": 58, "a*": -6, "b*": -5, "C*": 8}, "sunlight_absorbed_by_an_opaque_piece_percent": 64, "daylight_through_a_10_nm_film_percent": 63, "width_of_hyperbolic_range_eV": 0.0, "absorption_of_a_small_sphere_in_water_um2_per_um3": {"400 to 700 nm": 8.0, "700 to 1350 nm": 17}, "mean_interband_ε2_from_800_to_2500_nm": 6.5}, "structure": {"cell": {"a": 3.143, "c": 22.159}, "sites": [["Sc", "4e", 0, 0, 0.1994], ["Sc", "4e", 0, 0, 0.4021], ["Ti", "2a", 0, 0, 0], ["N", "2b", 0, 0, 0.5], ["N", "4e", 0, 0, 0.0952], ["N", "4e", 0, 0, 0.3009]], "relaxed_in": "r²SCAN", "starting_structure": "a calculated one from the Alexandria database"}, "ground_state": {"method": "r²SCAN", "program": "dft", "energy_above_hull_meV_per_atom": 15, "magnetic_order": "none"}, "notes_on_the_results": {"notes": ["The free electrons' plasma energy is 3.55 eV (4.0 across c and 2.4 along c). The plasmon is given for light polarised across c, where the crystal conducts best. With the transitions between bands, the lowest plasmon lies at 1.30 eV, where that polarisation's ε₁ rises through zero and ε₂, with the free electrons' part, is 1.3. By axis, the lowest plasmons are: 1.30 eV across c and none under 8 eV (a zero at 0.30 eV is too damped) along c.", "Up to 8 eV, the mean ε₂ of the transitions between bands has a local peak of 25 at 0.5 eV. For light polarised across c, the ε₂ of the transitions between bands is already over 1 at 0.3 eV, the lowest energy that is looked at, so no onset is given. But it falls under 1 higher up. Counting only energies below 5 eV, it stays there longest from 0.36 eV, and that stretch ends at 1.63 eV. It stays under 1 from the plasmon up to 1.63 eV, which is a clear window of 0.33 eV.", "At 633 nm, depending on the polarisation, it reflects 21% across c and 18% along c, a contrast of 2 points by the unrounded values.", "Between 0.5 and 5 eV, a small sphere of it in water absorbs with its most prominent peak at 1.13 eV, where its cross-section for each volume is 52 μm² per μm³ and ε is −3.3 + 1.7i for the polarisation that absorbs most. The sphere's plasmon needs ε₁ near −3.5 and a small ε₂.", "From 0.3 eV, the lowest energy that is looked at, to 0.52 eV, ε₁ is negative for one polarisation and positive for another, and that is the widest of several such stretches. But to count as hyperbolic it has to be larger in size than ε₂ in both, and no such range is 0.05 eV wide. Within that stretch it comes nearest at 0.36 eV, where ε is −109 + 33i across c and 27 + 40i along c."]}, "run_times": {"this_property": ["r²SCAN single point with independent-particle optics (10 atoms, 675 k-points, 62 empty bands): 4.1 min on 16 vCPUs (AMD EPYC)."]}}